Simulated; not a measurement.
{"formula": "LiCaGaN2", "space_group": "P2_1/c", "property": "relaxed structure and formation energy", "method": {"name": "r²SCAN", "program": "dft", "known_error": "On compounds other than oxides and halides in our tests, it missed measured formation enthalpies by 0.06 eV per atom and volumes by 1.6% on average. Its competing phases and elements may have used any of our builds. Put on one zero, their energies agreed within 0.13 meV per atom in nine of ten, but about one magnetic run in fifty ended in another state."}, "notes": ["A learned potential took the relaxation's first steps, and DFT finished it. No distortion of lower symmetry was looked for, except any that an order of spins or orbitals brings, so the crystal may be unstable against one.", "The hull is built from a list of measured and predicted phases of these elements, in the same method. Most of those were relaxed by a learned potential and then loosely by DFT, which in a few left the potential's cell as it was.", "A label such as N1 counts that element's sites, in the structure's order.", "The formation energy is relative to bcc Li, fcc Ca, α-Ga and N₂ molecules.", "Our list of phases has no other structure of this formula, so none was compared.", "The gap in r²SCAN is typically 20 to 30% too narrow, by our tests."], "structure": {"cell": {"a": 5.77, "b": 6.909, "c": 5.876, "beta": 90.04}, "sites": [["Li", "4e", 0.1317, 0.105, 0.0895], ["Ca", "4e", 0.4778, 0.1269, 0.7573], ["Ga", "4e", 0.1237, 0.6402, 0.0786], ["N", "4e", 0.2209, 0.1111, 0.4299], ["N", "4e", 0.2392, 0.638, 0.402]], "relaxed_in": "r²SCAN", "before_relaxation": {"source": "a calculated one from the Materials Project", "space_group": "P2_1/c", "cell": {"a": 5.821, "b": 6.974, "c": 5.937, "beta": 90.07}, "sites": [["Li", "4e", 0.1324, 0.1057, 0.0905], ["Ca", "4e", 0.4775, 0.1267, 0.7575], ["Ga", "4e", 0.1241, 0.6404, 0.0783], ["N", "4e", 0.2218, 0.1115, 0.4307], ["N", "4e", 0.2405, 0.6377, 0.4022]]}}, "values": {"formation_energy_eV_per_atom": -0.867, "energy_above_hull_meV_per_atom": 0, "cohesive_energy_eV_per_atom": 4.08, "band_gap_eV": 2.8, "gap_is_direct": true, "least_direct_gap_eV": 2.8, "density_g_per_cm3": 4.1, "volume_Å3_per_atom": 11.71, "magnetic_order": "none", "dimensions_of_bonding": 3, "is_polar": false, "nearest_neighbours_Å": {"Ga–N": 1.97, "Li–N": 2.06, "Ca–N": 2.43}, "neighbours": {"Li": "4 N at 2.06 to 2.23 Å, 1 Li at 2.35 Å and 2 Ga at 2.46 and 2.50 Å [LiN₄ tetrahedron, angles 98 to 117°]", "Ca": "6 N at 2.43 to 2.63 Å [CaN₆ octahedron, angles 79 to 98°]", "Ga": "4 N at 1.97 to 2.02 Å, 2 Li at 2.46 and 2.50 Å and 1 Ga at 2.58 Å [GaN₄ tetrahedron, angles 100 to 114°]", "N1": "2 Ga at 2.00 and 2.02 Å, 2 Li at 2.06 and 2.23 Å and 3 Ca (1 at 2.43, 1 at 2.55 and 1 at 2.63 Å)", "N2": "2 Ga at 1.97 and 2.01 Å, 2 Li at 2.10 and 2.15 Å and 3 Ca (1 at 2.44, 1 at 2.49 and 1 at 2.58 Å)"}, "shortest_distances_of_other_pairs_Å": {"Li–Ca": 2.8, "Ca–Ga": 2.95, "Ca–Ca": 3.36}, "lowest_mixture_of_other_formulas": [{"formula": "Ca3Ga2N4", "space_group": "C2/c", "share_of_atoms": 0.6, "formation_energy_eV_per_atom": -0.932, "structure_is_from": "the Materials Project"}, {"formula": "Li3GaN2", "space_group": "Ia-3", "share_of_atoms": 0.4, "formation_energy_eV_per_atom": -0.664, "structure_is_from": "the Materials Project"}], "energy_above_that_mixture_meV_per_atom": -42}, "measured": ["Measured on LiCaGaN2 (monoclinic): density 4.042 g/cm³ (173 K, calculated from X-ray cell)."], "notes_on_the_results": {"notes": ["Through its 4 N, Li shares edges with 1 Li, 3 Ca and 2 Ga, and corners with 2 Li (Li–N–Li 112°), 6 Ca and 4 Ga. Through its 6 N, Ca shares edges with 3 Li, 6 Ca and 3 Ga, and corners with 6 Li and 6 Ga. Through its 4 N, Ga shares edges with 2 Li, 3 Ca and 1 Ga, and corners with 4 Li, 6 Ca and 2 Ga (Ga–N–Ga 112°).", "The relaxed crystal is itself among the listed phases, one from the Materials Project, and the Materials Project or the COD lists a sample in its space group.", "No moments survive from a start with parallel spins.", "The band gap is direct, at Γ."]}, "run_times": {"relaxation_and_ground_state": ["r²SCAN single point, 2 runs (20 atoms): 21 s (36 k-points, spin-polarised) and 26 s (160 k-points) on 4 vCPUs (Intel Xeon).", "r²SCAN relaxation (20 atoms, 36 k-points, 5 steps): 15 s on 4 vCPUs (Intel Xeon 6975P-C).", "r²SCAN single point with band energies, 2 runs (20 atoms, 36 k-points): 11 s (bands at 5 k-points) and 14 s (bands at 95 k-points) on 4 vCPUs.", "Together these used 5.8 vCPU-minutes."]}}